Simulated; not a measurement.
{"material": "LiAu3", "space_group": "Pm-3m (221)", "method": "Plane-wave PAW DFT in our DFT code, on a perfect, fully ordered crystal, which may really be disordered, or stable only at another pressure or temperature. The main method, r²SCAN, relaxed it at 0 K within its space group, and searched its primitive cell for a lower electronic or magnetic state. Its Fermi surface is in r²SCAN, PBEsol, LAK (the meta-GGA of Lebeda, Aschebrock and Kümmel), HSE06 and r²SCAN with spin–orbit coupling, all from that structure and any moments, with no further search. Spin–orbit coupling is left out unless it's named. The interpolated bands were cut into sheets at a row of energies, for a thermal mean at 295 K, and Chambers's formula was summed over the electrons' semiclassical orbits on them, without magnetic breakdown. Except in any section on phonons, the scattering isn't calculated. Every state is assumed to have either the same mean free path λ or the same relaxation time, whose size then cancels from the weak-field Hall coefficient. In r²SCAN with spin–orbit coupling the sheets are the program's coarser ones, since the run with the usual ones failed. The Hall tensors for assumed scattering in r²SCAN with spin–orbit coupling, at 295 K, and any bands' parts of them, come instead from further runs, in which our own code summed the weak-field limit of Chambers's formula over the sheets' triangles, with no orbits. Those sheets were cut at the usual accuracy.", "definitions": "The Hall tensor R is that of E = (R B) × J, and is negative for electrons. Its mean is a third of its trace. The Hall density is 1/|eR|, from that mean, and counts the carriers only for a single round pocket. ρλ is the resistivity times an equal path, and its mean is that of the mean conductivity. The Hall mobility is the size of the mean R over the mean resistivity, so in an anisotropic metal it mixes directions. It's left out where the anisotropy is extreme, or puts it above the mobility for every choice of axes. The ballistic conductance is per area of the named plane. x lies along a, y in the plane of a and b, and z at right angles to both.", "tests": "Our tests, as shares of a Hall tensor's largest component (or of 0.5e-10 m³/C, if that is more), for assumed scattering: in the main method, finer meshes and sheets moved about 4,000 metals' tensors at 0 K by a median 0.3%, about one in 100 by over 10%, and the worst by 56%. Our own sum over the triangles stands in for the orbits where the usual sheets failed, where ρλ differs over tenfold between directions, or where the tensors at 0 and 295 K lie very far apart. In PBEsol, VASP with BoltzTraP2 repeated 131 cells of up to 8 atoms within a median 2.5% for equal paths and 5% for equal times, though a tenth were over about 20% off, and the worst 73%. The finer settings moved the mean transverse magnetoresistance at 100 T nm by a median 0.3% of itself and up to 20%, where it's over 0.001%. HSE06's k-mesh is twice as coarse as the others', and neither it nor the phonons' meshes were tested.", "lab_check": "Our Hall coefficients missed their lab check, which was fixed beforehand for equal paths. In 15 nonmagnetic compounds at room temperature, two of them silicides and none an aluminide, the main method's differed from the measured ones by a median 59%, with one sign wrong, and 5 of 14 elements' signs were wrong too. For equal times the compounds' differed by 57%, with no sign wrong. With the phonons' own scattering they differed by 39%, with no sign wrong, in the 14 that gave a value. Most of the measurements are of films or were read off figures, and three doubtful ones were left out. Other studies of three of our worst misses, which we looked for only afterwards, differ from those used by up to tenfold and lie nearer to ours, so these figures may overstate our errors up to twofold.", "series": ["Crystals in Pm-3m with 3 Au and 1 X in the primitive cell: Hall coefficients"], "doubts": ["Some of these results are doubtful; see the notes after them."], "with_the_phonons'_scattering": {"method": "The linearised Boltzmann equation was solved at 295 K, at each functional's own 0 K lattice and without spin–orbit coupling, with harmonic phonons and their couplings from density-functional perturbation theory. It leaves out thermal expansion, anharmonicity, defects and all other scattering. The mean free path is ρλ over the resistivity, averaged over three axes.", "doubts": ["Some of these results are doubtful; see the notes after them."], "by_method": {"r²SCAN": {"Hall_coefficient_1e-10_m3_C": 0.831, "resistivity_uohm_cm": 8.02, "mean_free_path_nm": 15.0, "Hall_mobility_cm2_V_s": 10.0, "cell_lengths_A": [4.024, 4.024, 4.024]}, "PBEsol": {"Hall_coefficient_1e-10_m3_C": 0.023, "resistivity_uohm_cm": 7.62, "mean_free_path_nm": 17.3, "cell_lengths_A": [3.985, 3.985, 3.985]}, "RPBE": {"Hall_coefficient_1e-10_m3_C": 0.87, "resistivity_uohm_cm": 8.57, "mean_free_path_nm": 13.9, "Hall_mobility_cm2_V_s": 10.0, "cell_lengths_A": [4.105, 4.105, 4.105]}}, "the_resistivity's_lab_check": "This method missed its lab check. At room temperature the main method differed from the measured phonon-limited resistivities of 10 compounds by a factor of 1.6 on average (7 too low). Studies of one compound can differ by 70%. It differed from 16 less certain values, most of which include defects' resistance, by a factor of 1.9 on average (15 too low).", "notes_on_the_results": {"doubts": ["In PBEsol the program puts the Hall tensor's numerical error at over 5%.", "In RPBE the resistivity hadn't converged with the scattering's mesh."]}}, "Hall_coefficient_at_295_K_for_assumed_scattering_1e-10_m3_C": {"r²SCAN": {"equal_mean_free_paths": -0.478, "equal_relaxation_times": 0.867}, "PBEsol": {"equal_mean_free_paths": -0.722, "equal_relaxation_times": 0.751}, "LAK": {"equal_mean_free_paths": -0.318, "equal_relaxation_times": 0.787}, "HSE06": {"equal_mean_free_paths": -0.882, "equal_relaxation_times": 0.259}, "r²SCAN with spin–orbit coupling": {"equal_mean_free_paths": 0.01, "equal_relaxation_times": 2.42}}, "its_mean_for_equal_paths": {"sign": "It's within 0.05e-10 m³/C of zero in at least one method, so its sign is unsure.", "range_across_methods_1e-10_m3_C": 0.892, "as_percent_of_their_mean_size": 190.0, "equal_times_give_the_opposite_sign_in": ["r²SCAN", "PBEsol", "LAK", "HSE06"]}, "by_band_in_r²SCAN_for_equal_paths": {"about": "The bands near the Fermi level, upwards in energy, but for those with next to no part. Two that a screw axis sticks together on a face of the zone count as one.", "bands": [{"percent_of_the_conductivity": 45.0, "part_of_the_mean_Hall_coefficient_1e-10_m3_C": 2.15}, {"percent_of_the_conductivity": 47.9, "part_of_the_mean_Hall_coefficient_1e-10_m3_C": -1.5}, {"percent_of_the_conductivity": 7.1, "part_of_the_mean_Hall_coefficient_1e-10_m3_C": -1.13}]}, "magnetoresistance": {"about": "The rise of the resistivity in a field, in % and to no finer than 0.001, for equal paths. It depends only on the field times the path. A mean is over fields and currents along x, y and z. These values have no lab check.", "transverse_mean": {"r²SCAN": {"100 T nm": 2.7, "1000 T nm": 56.0}, "PBEsol": {"100 T nm": 2.8, "1000 T nm": 56.0}, "LAK": {"100 T nm": 2.8, "1000 T nm": 56.0}, "HSE06": {"100 T nm": 2.8, "1000 T nm": 54.0}, "r²SCAN with spin–orbit coupling": {"100 T nm": 2.5, "1000 T nm": 54.0}}, "longitudinal_mean": {"r²SCAN": {"100 T nm": 0.65, "1000 T nm": 15.0}, "PBEsol": {"100 T nm": 0.55, "1000 T nm": 13.0}, "LAK": {"100 T nm": 0.8, "1000 T nm": 17.0}, "HSE06": {"100 T nm": 0.57, "1000 T nm": 13.0}, "r²SCAN with spin–orbit coupling": {"100 T nm": 0.5, "1000 T nm": 12.0}}}, "Fermi_surface": {"r²SCAN": {"rho_lambda_1e-16_ohm_m2": 12.0, "mean_speed_1e5_m_s": 10.7, "ballistic_conductance_1e15_S_m2": {"(001)": 0.598, "(110)": 0.638, "(111)": 0.641}}, "PBEsol": {"rho_lambda_1e-16_ohm_m2": 12.8, "mean_speed_1e5_m_s": 10.0, "ballistic_conductance_1e15_S_m2": {"(001)": 0.563, "(110)": 0.602, "(111)": 0.605}}, "LAK": {"rho_lambda_1e-16_ohm_m2": 11.2, "mean_speed_1e5_m_s": 11.3, "ballistic_conductance_1e15_S_m2": {"(001)": 0.647, "(110)": 0.687, "(111)": 0.69}}, "HSE06": {"rho_lambda_1e-16_ohm_m2": 11.8, "mean_speed_1e5_m_s": 11.9, "ballistic_conductance_1e15_S_m2": {"(001)": 0.606, "(110)": 0.651, "(111)": 0.654}}, "r²SCAN with spin–orbit coupling": {"rho_lambda_1e-16_ohm_m2": 13.8, "mean_speed_1e5_m_s": 9.83, "ballistic_conductance_1e15_S_m2": {"(001)": 0.516, "(110)": 0.554, "(111)": 0.56}}}, "at_0_K": {"Hall_coefficient_1e-10_m3_C": {"r²SCAN": {"equal_mean_free_paths": -0.461, "equal_relaxation_times": 0.886}}, "largest_change_of_a_component_with_finer_meshes_and_sheets_in_r²SCAN": {"equal_mean_free_paths": {"1e-10_m3_C": 0.0, "percent_of_the_largest_component": 0.0}, "equal_relaxation_times": {"1e-10_m3_C": 0.003, "percent_of_the_largest_component": 0.3}}}, "copper_calculated_likewise": {"Hall_coefficient_at_295_K_1e-10_m3_C": {"with_the_phonons'_scattering": {"r²SCAN": -0.399, "PBEsol": -0.389, "RPBE": -0.477}, "equal_mean_free_paths": {"r²SCAN": -0.357, "PBEsol": -0.358, "LAK": -0.35, "HSE06": -0.375}, "equal_relaxation_times": {"r²SCAN": -0.452, "PBEsol": -0.453, "LAK": -0.444, "HSE06": -0.472}}, "transverse_magnetoresistance_at_100_T_nm_percent": {"r²SCAN": 0.027, "PBEsol": 0.027, "LAK": 0.027, "HSE06": 0.028}}, "structure_in_r²SCAN": {"conventional_cell": {"lengths_A": [4.024, 4.024, 4.024], "angles_deg": [90.0, 90.0, 90.0]}, "primitive_vectors_A": [[4.024, 0.0, 0.0], [0.0, 4.024, 0.0], [0.0, 0.0, 4.024]], "fractional_sites": [["Li", 0.0, 0.0, 0.0], ["Au", 0.0, 0.5, 0.5], ["Au", 0.5, 0.0, 0.5], ["Au", 0.5, 0.5, 0.0]]}, "notes_on_the_results": {"doubts": ["The mean Hall coefficient's sign depends on the scattering: r²SCAN's for equal paths is the opposite of that for equal times and the phonons' own scattering in r²SCAN and RPBE, and so may be wrong.", "In r²SCAN its bands' parts of the mean Hall coefficient for equal paths nearly cancel, so unequal scattering could change even its sign."]}, "run_times": ["r²SCAN relaxation of the crystal, with a search for lower electronic states, in our DFT code (4 atoms): 21 s on 32 vCPUs (Intel Xeon).", "r²SCAN Fermi sheets at 295 K, with their orbits in a magnetic field, in our DFT code (4 atoms): 262 s on 16 vCPUs (AMD EPYC 9755).", "r²SCAN Fermi sheets at 0 K, with their orbits in a magnetic field, in our DFT code, 2 runs (4 atoms): 28 to 44 s each on 16 vCPUs (AMD EPYC 9755, Intel Xeon).", "PBEsol Fermi sheets at 295 K, with their orbits in a magnetic field, in our DFT code (4 atoms): 158 s on 16 vCPUs (AMD EPYC 9755).", "LAK Fermi sheets at 295 K, with their orbits in a magnetic field, in our DFT code (4 atoms): 203 s on 16 vCPUs (AMD EPYC 9755).", "HSE06 Fermi sheets at 295 K, with their orbits in a magnetic field, in our DFT code (4 atoms): 76 s on 16 vCPUs (AMD EPYC).", "r²SCAN with spin–orbit coupling Fermi sheets at 295 K, with their orbits in a magnetic field, in our DFT code, in which at least one calculation stopped for want of memory: 29 s on 16 vCPUs (AMD EPYC).", "r²SCAN with spin–orbit coupling Fermi sheets at 295 K, with their orbits in a magnetic field, in our DFT code (4 atoms): 24 s on 16 vCPUs (AMD EPYC).", "r²SCAN phonons and their Hall coefficient, in our DFT code (4 atoms): 938 s on 32 vCPUs (Intel Xeon).", "PBEsol relaxation of the crystal, with a search for lower electronic states, in our DFT code (4 atoms): 12 s on 32 vCPUs (AMD EPYC).", "PBEsol phonons and their Hall coefficient, in our DFT code (4 atoms): 681 s on 32 vCPUs (Intel Xeon).", "RPBE relaxation of the crystal, with a search for lower electronic states, in our DFT code (4 atoms): 26 s on 32 vCPUs (Intel Xeon).", "RPBE phonons and their Hall coefficient, in our DFT code (4 atoms): 308 s on 32 vCPUs (AMD EPYC).", "r²SCAN with spin–orbit coupling Fermi sheets at 295 K, for the sum over their triangles, in our DFT code, 2 runs (4 atoms): 46 to 236 s each on 16 vCPUs (Intel Xeon)."]}